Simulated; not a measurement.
{"formula": "Zr2CoGa3", "space_group": "P6_3/mmc", "property": "electric field gradients and quadrupole couplings", "method": {"name": "r²SCAN", "program": "dft", "known_error": "In our tests on 74 crystals, none a known magnet or with a U, 83 quadrupole couplings lay typically 10% from the measured ones, but small ones can be far off, and in four salts with nearly degenerate d orbitals Fe's Mössbauer splittings were mostly 1.6 to 3 times too large."}, "notes": ["The gradients are for atoms at rest. Vzz is the tensor's principal value of largest size. A coupling is the size of eQVzz/h, for the isotope's tabulated quadrupole moment Q (Stone, IAEA, INDC(NDS)-0833, 2021).", "The gradients are those of the magnetic state, whose order, uneven filling of the orbitals or slight distortion can give a site a gradient or an asymmetry that the structure's symmetry forbids. Where it makes a site's atoms differ, the largest is given. An NQR line leaves out the hyperfine field of that order, which would split it.", "The remaining notes are on the crystal's structure and ground state.", "r²SCAN puts the magnetic metals Cr, Fe and Co too low in energy beside many of their compounds, so one that has been made can seem unstable, most of all where that element is among its competing phases.", "r²SCAN can give a metal moments that are too large, or that the real one lacks, and can choose the wrong order."], "caution": "Some of these results are doubtful; see the notes after them.", "structure": {"cell": {"a": 5.217, "c": 8.23}, "sites": [["Zr", "4f", "1/3", "2/3", 0.062], ["Co", "2a", 0, 0, 0], ["Ga", "6h", 0.8322, 0.6644, 0.25]], "relaxed_in": "r²SCAN", "starting_structure": "a calculated one from the Alexandria database"}, "values": {"sites": {"Zr": {"Vzz_1e21_V_per_m2": 2.09, "asymmetry": 0.0, "isotope": "91Zr", "quadrupole_coupling_size_MHz": 8.9, "highest_NQR_line_MHz": 2.67}, "Co": {"Vzz_1e21_V_per_m2": 3.82, "asymmetry": 0.0, "isotope": "59Co", "quadrupole_coupling_size_MHz": 38.8, "highest_NQR_line_MHz": 8.31}, "Ga": {"Vzz_1e21_V_per_m2": -7.11, "asymmetry": 0.58, "Vzz_axis": "along c", "isotope": "69Ga", "quadrupole_coupling_size_MHz": 29.4, "highest_NQR_line_MHz": 15.5}}}, "ground_state": {"method": "r²SCAN", "program": "dft", "energy_above_hull_meV_per_atom": 35, "magnetic_order": "ferromagnetic"}, "notes_on_the_results": {"notes": ["By Löwdin's projections, Ga's p orbital along the axis of Vzz holds 1.00 electrons, and the two across it 0.76 each on average. These counts move charge from anions to cations, so they compare only between sites with like neighbours, and to about 0.03 electron. In our tests such counts followed large changes of a gradient, but not always those of about 10%.", "At Zr and Co, a coarser mesh of k-points may change the gradient by up to a quarter, or by 0.04 × 10²¹ V/m² where it is small."]}, "run_times": {"this_property": ["r²SCAN single point with electric field gradients, 2 runs (12 atoms, spin-polarised): 33 s (600 k-points) and 76 s (1,152 k-points) on 16 vCPUs (Intel Xeon).", "r²SCAN single point (12 atoms, 600 k-points, spin-polarised): 43 s on 16 vCPUs (Intel Xeon).", "Together these used 41 vCPU-minutes."]}}